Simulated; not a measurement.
{"property": "binding of a point defect to a dislocation", "host": "AlAs", "host_structure": "zinc-blende", "dislocation": "90° Shockley partial", "burgers_vector": "1/6⟨112⟩, 2.32 Å long", "line": "⟨110⟩", "glide_plane": "{111}", "core": "As core", "form": "glide set, with the double-period reconstruction", "defect": "C in place of Al", "series": ["Substitutes for Al, and its vacancy, at the 90° Shockley partial (As core; double period) in AlAs, by defect", "C in place of Al at the dislocations of AlAs, by dislocation"], "definition": "The defect's energy in the perfect crystal less that at its best place found at the core, each over the same cell without it, so that a positive value means attraction. The defect is defined by the atoms added and removed, and may take any shape. The main value has the Fermi level at the middle of each method's own gap, and on each side the charge that HSE06 makes stable there, among those found. The cores' own bands keep their filling. The guest has left its site and is bonded to Al, as when it changes places with a neighbour, both at the core and in the perfect crystal. No start had the guest and that neighbour far apart, which may be lower still.", "cell": "A periodic cell of 576 atoms, 16.1 Å long along the line, has two straight dislocations of opposite sign, joined by a ribbon of intrinsic stacking fault. Each lies 20 Å from the nearest other, and the cell was strained to cancel its mean stress, except along the line. The two cores are chemically unlike, and can carry opposite charges, which shifts each one's electrostatic potential. One dislocation takes the defect.", "method": "Plane-wave PAW DFT in our DFT code, at 0 K, with no vibrations or spin–orbit coupling. Every run has a cutoff of 330 eV (the middle of its fade, and below the program's default for many elements), with our DFT code's larger frozen core for As, and Gaussian smearing of 0.01 eV. r²SCAN relaxed the structures, at its own lattice. The values in HSE06 and a dielectric-dependent r²SCAN hybrid (12.1% exact exchange, which is 1/ε∞ in r²SCAN) are single points on those. Each supercell's energy follows our DFT code's search for lower electronic states, magnetic ones included. The reference is a perfect supercell of 576 atoms with the same length along the line. Forces are under 0.02 eV/Å, at the k-point (¼, ¼, ¼). Charged cells have Kumagai and Oba's correction, with r²SCAN's static permittivity (a mean of 10.3), and the two cells are aligned by the potential at the atoms farthest from the cores. A charge counts only where our own test finds its carriers bound to the defect, and not spread through the cell or along a core. A carrier that only a hybrid's own relaxation would trap is missed.", "search": "At the core the learned potential PET-MAD made 65 relaxations, from unlike sites and from random leaps. At each charge of the main search another learned potential relaxed 45 starts. DFT relaxed 77 structures: the lowest of those and some sites picked for their strain or bonding, and at other charges its own lowest and some with a bond opened, and some in or beside the form in which the clean core traps a pair of carriers, and some in which the guest had changed places with a neighbour, on selected bonds only. The perfect crystal was searched likewise, with 17 in DFT, some from such a change of places.", "known_errors": "This kind of calculation missed its small check against measurements. In Si, r²SCAN binds neutral O 44% and neutral B 90% more strongly than measured, and neutral Au 53% more weakly, though measurements average over sites. A weaker check of sites, mostly against images of nitride alloys, passed with 9 of 10: in eight cases in GaN, AlN and diamond (four from one experiment) r²SCAN puts the solute on the observed side of the core, as its size alone would, and in GaN it picks the dislocation that gathers more Al, but not the one that gathers more Mg. Binding energies in other hosts, and the charge levels, are unchecked. In 15 repeats, a cell with 1.8 times the atoms changed r²SCAN's binding by 0.025 eV (3%) on average, and by up to 0.08 eV (20%) for a charged dopant in GaAs. In 5, a longer line changed it by 0.016 eV (1%) on average. In 29 random cases, two searches from different seeds, one twice as wide and neither with exchanges of atoms, gave main values within 0.05 eV in 25. For a vacancy and an interstitial in SiC they differed by 0.6 and 0.7 eV (19 and 66%). In 6 cases the energy at some charge differed by over 0.1 eV, so the other charges and the levels are less sure. On 67 bindings in 14 semiconductors, r²SCAN in VASP differed by 0.024 eV (2%) on average, and at most by 0.18 eV (43%), for Cu in InP. That leaves out five in which VASP ended in another spin state, and those in which it gave no value. In 58 tests of r²SCAN, PBEsol and RPBE on small cells, these settings gave forces within 0.5% of those at 600 eV with the default cores.", "doubts": ["A charged defect's binding here includes the electrostatic potential of a charged line, which depends on the distance to the other core, and in a real crystal on its screening."], "charge": {"at_the_core": -1, "in_the_perfect_crystal": 0}, "binding_energy_eV": {"r²SCAN": 1.63, "HSE06": 1.61, "dielectric-dependent r²SCAN hybrid": 1.67}, "agreement": "All find attraction. They span 0.06 eV, or 4% of their mean size.", "by_charge": {"+1": {"r²SCAN at the core": "4 As at 2.06–2.12 Å, 0.0 μB, and metastable, as freeing carriers to a band gains 0.39 eV", "r²SCAN in the perfect crystal": "1 As + 3 Al at 2.00–2.10 Å, 0.0 μB"}, "0": {"r²SCAN at the core": "3 Al + 1 As at 2.01–2.04 Å, 1.0 μB", "r²SCAN in the perfect crystal": "1 As + 3 Al at 2.05–2.06 Å, 1.0 μB", "binding_eV": {"r²SCAN": 0.69, "HSE06": 0.71}}, "−1": {"r²SCAN at the core": "3 Al + 1 As at 1.97–2.01 Å, 0.0 μB", "r²SCAN in the perfect crystal": "3 Al + 1 As at 2.02–2.08 Å, 0.0 μB", "binding_eV": {"r²SCAN": 1.86, "HSE06": 1.96}}, "−2": {"r²SCAN at the core": "3 Al + 1 As at 1.97–2.01 Å, 1.0 μB, but not stable while the clean core is neutral, so the core itself may hold these carriers", "r²SCAN in the perfect crystal": "3 Al + 1 As at 1.99–2.05 Å, 1.0 μB, and metastable, as freeing carriers to a band gains 0.21 eV"}, "−3": {"r²SCAN at the core": "3 Al + 1 As at 1.97–2.01 Å, 0.0 μB, but not stable while the clean core is neutral, so the core itself may hold these carriers", "r²SCAN in the perfect crystal": "3 Al + 1 As at 1.96–2.09 Å, 0.0 μB, and metastable, as freeing carriers to a band gains 0.59 eV"}}, "charge_levels": {"about": "Transitions between the charges that count, in eV above the perfect crystal's valence edge, so with no shallow, hydrogen-like ones. HSE06 has only the charges that r²SCAN makes stable, or nearly so, in or near its gap, at the core or in the crystal. The core's are given only within the window in which the clean core stays neutral, as judged by the clean array's bands and by opening a bond to trap two carriers. Here it's narrowed by a deeper trap, which separate runs found by relaxing a guest's charged form without the guest.", "r²SCAN": {"crystal's_gap": 1.81, "in_the_perfect_crystal": {"+1/0": 0.69, "0/−1": 1.14}, "window": [0.78, 0.96], "at_the_core": "none found", "binding_eV_with_the_Fermi_level_at_the_window's_ends": [1.51, 1.69]}, "HSE06": {"crystal's_gap": 2.09, "in_the_perfect_crystal": {"+1/0": 1.01, "0/−1": 1.4}, "window": [0.77, 1.23], "at_the_core": "none found", "binding_eV_with_the_Fermi_level_at_the_window's_ends": [1.1, 1.8]}}, "structures_in_r²SCAN": {"about": "Of the main states. Atoms are given in Å from the guest, with z along the line, and at the core y normal to {111}. The crystal's nearest neighbours are 2.46 Å apart. A Löwdin charge depends on its basis, and suits only a comparison of the two places.", "clean_core": {"period_ang": 8.03, "in_8.03_ang_of_line": {"rings_of_3_4_5_or_7_atoms": {"5": 4, "7": 8}, "atoms_without_their_four_usual_neighbours": {"As bonded to 3 Al and 1 As": 4}}, "shortest_and_longest_bonds_ang": {"Al–As": [2.39, 2.56], "As–As": [2.51, 2.51]}, "least_and_greatest_bond_angle_deg": [94, 133]}, "at_the_core": {"ang_from_the_core's_middle": 4.1, "side": "the extra half-plane's (compressed)", "clean_site's_Voronoi_volume_percent_over_the_crystal's": -0.6, "clean_site's_neighbours": {"As": 4}, "electron's_potential_energy_at_the_clean_site_over_the_far_atoms'_eV": -0.3, "nearest_atoms": "3 Al + 1 As at 1.97–2.01 Å", "ang_off_its_site": 2.74, "host_atoms_that_moved_over_0.3_bonds": 1, "Lowdin_charge_e": -0.98, "moment_added_to_the_cell_muB": 0.0, "charge_correction_eV": 0.06, "shape": "The guest has left its site and is bonded to Al, as when it changes places with a neighbour. The clean site is the one that it has left.", "atoms": ["C 0.00 0.00 0.00", "Al -0.02 -1.97 -0.03", "Al -0.89 0.82 -1.60", "As -0.85 0.95 1.55", "Al 1.85 0.79 -0.07", "As -0.56 3.34 -1.22", "As 1.08 -2.99 1.93", "As 1.74 3.30 -0.27", "As -2.26 -2.98 -0.08", "As -3.24 0.21 1.87", "As 3.23 0.27 1.91", "As 1.08 -3.01 -2.00", "As 3.23 0.24 -2.05", "As -3.28 0.30 -2.03", "As -0.09 0.18 -3.87", "As -0.10 0.18 3.91"]}, "in_the_perfect_crystal": {"nearest_atoms": "1 As + 3 Al at 2.05–2.06 Å", "ang_off_its_site": 2.5, "host_atoms_that_moved_over_0.3_bonds": 1, "Lowdin_charge_e": -0.91, "moment_added_to_the_cell_muB": 1.0, "guest's_Hirshfeld_moment_muB": 0.11, "relaxation_volume_from_the_cell's_pressure_ang3": -22.9, "shape": "The guest has left its site and is bonded to Al, as when it changes places with a neighbour.", "atoms": ["C 0.00 0.00 0.00", "As 0.00 -2.05 0.00", "Al 1.95 0.66 0.00", "Al -0.97 0.66 -1.69", "Al -0.97 0.66 1.69", "As -1.13 3.15 -1.96", "As -1.13 3.15 1.97", "As 2.27 3.15 0.00", "As -3.38 -0.02 -1.97", "As 3.39 -0.02 -1.94", "As -3.38 -0.02 1.97", "As 3.39 -0.02 1.95", "As -0.01 -0.01 -3.92", "As -0.01 -0.02 3.92", "As 1.17 -3.26 -2.02", "As -2.33 -3.26 0.00", "As 1.17 -3.26 2.03"]}}, "run_times": ["r²SCAN relaxation of the host alone in the dipole's cell, with a search for lower electronic states, in our DFT code (576 atoms): 30 s on one H100.", "a search of a defect's sites and shapes, with the learned potential PET-MAD, 2 runs (576 atoms): 145 to 357 s each on 16 vCPUs (Intel Xeon).", "r²SCAN relaxation of the defect in the dipole's cell, with a search for lower electronic states, in our DFT code, 77 runs (576 atoms): 29 to 269 s each on one H100.", "relaxations with a learned potential, and not DFT, 10 runs (576 atoms): 2 to 16 s each on one shared H100.", "r²SCAN relaxation of the host after the guest has left, in the dipole's cell, with a search for lower electronic states, in our DFT code, 5 runs (576 atoms): 32 to 53 s each on one H100.", "HSE06 single point of the defect in the dipole's cell, with a search for lower electronic states, in our DFT code, 4 runs (576 atoms): 50 to 53 s each on one H100.", "HSE06 single point of the host alone in the dipole's cell, with a search for lower electronic states, in our DFT code (576 atoms): 49 s on one H100.", "r²SCAN relaxation of carriers that the clean core traps, in the dipole's cell, with a search for lower electronic states, in our DFT code, 2 runs (576 atoms): 32 to 213 s each on one H100.", "HSE06 single point of carriers that the clean core traps, in the dipole's cell, with a search for lower electronic states, in our DFT code (576 atoms): 50 s on one H100.", "dielectric-dependent r²SCAN hybrid single point of the defect in the dipole's cell, with a search for lower electronic states, in our DFT code (576 atoms): 70 s on one H100.", "dielectric-dependent r²SCAN hybrid single point of the host alone in the dipole's cell, with a search for lower electronic states, in our DFT code (576 atoms): 77 s on one H100.", "r²SCAN relaxation of the host alone in the perfect supercell, with a search for lower electronic states, in our DFT code (576 atoms): 24 s on one H100.", "r²SCAN relaxation of the defect in the perfect supercell, with a search for lower electronic states, in our DFT code, 17 runs (576 atoms): 27 to 76 s each on one H100.", "HSE06 single point of the defect in the perfect supercell, with a search for lower electronic states, in our DFT code, 4 runs (576 atoms): 46 to 54 s each on one H100.", "HSE06 single point of the host alone in the perfect supercell, with a search for lower electronic states, in our DFT code (576 atoms): 50 s on one H100.", "dielectric-dependent r²SCAN hybrid single point of the defect in the perfect supercell, with a search for lower electronic states, in our DFT code (576 atoms): 74 s on one H100.", "dielectric-dependent r²SCAN hybrid single point of the host alone in the perfect supercell, with a search for lower electronic states, in our DFT code (576 atoms): 72 s on one H100."]}